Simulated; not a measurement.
{"formula": "C2H4N5NaO6", "space_group": "C2/c", "property": "band gap", "method": {"name": "HSE06, without phonons or spin–orbit coupling, but for the values that name the coupling", "program": "dft", "known_error": "In our tests on crystals other than halides to which it gave 4 to 6 eV, HSE06 missed 14 measured band gaps by 0.4 eV on average, nearly always too narrow, and 28 edges of absorption by as much, either way."}, "notes": ["HSE06's band edges were sought on its k-mesh, at points where the ground state's bands lie at or near their edges, and where its own levels pointed to a narrower gap. So a place that symmetry doesn't fix is usually taken from those bands, and is only rough.", "Coordinates of k are in the reciprocal axes of the conventional cell."], "structure": {"cell": {"a": 15.285, "b": 8.682, "c": 6.491, "beta": 116.61}, "sites": [["Na", "4e", 0, 0.0687, 0.25], ["C", "8f", 0.0689, 0.4404, 0.2663], ["O", "8f", 0.0928, 0.1075, 0.6634], ["O", "8f", 0.1719, 0.2495, 0.2708], ["O", "8f", 0.2206, 0.4877, 0.2959], ["N", "4e", 0, 0.3417, 0.25], ["N", "8f", 0.0458, 0.4103, 0.7609], ["N", "8f", 0.1606, 0.388, 0.2799], ["H", "8f", 0.0907, 0.2139, 0.7106], ["H", "8f", 0.1607, 0.0865, 0.7012]], "relaxed_in": "r²SCAN+rVV10", "starting_structure": "a calculated one from the Materials Cloud three-dimensional crystals database, as copied in the data set Massive Atomic Diversity"}, "values": {"band_gap_eV": 4.27, "gap_type": "direct", "valence_top_at": "near k = (0.47, 0.02, 0.39)", "conduction_bottom_at": "near k = (0.47, 0.02, 0.39)", "least_direct_gap_eV": 4.27, "band_gap_with_spin_orbit_eV": 4.27}, "ground_state": {"method": "r²SCAN+rVV10", "program": "dft", "energy_above_hull_meV_per_atom": 491, "band_gap_eV": 3.25, "magnetic_order": "none"}, "notes_on_the_results": {"notes": ["Spin–orbit coupling doesn't change the gap in r²SCAN on this structure, and so is taken not to change HSE06's."]}, "run_times": {"this_property": ["HSE06 single point with band energies (36 atoms, 16 k-points, bands at 5 k-points): 21 s on 16 vCPUs (AMD EPYC).", "r²SCAN single point (36 atoms, 24 k-points): 10 s on 4 vCPUs (AMD EPYC).", "r²SCAN single point (36 atoms, 126 k-points): 10 s on 16 vCPUs (AMD EPYC).", "r²SCAN single point with band energies, 3 runs (36 atoms, 24 k-points): from 8 s (bands at 42 k-points) to 13 s (bands at 78 k-points) on 16 vCPUs (AMD EPYC), summing to 29 s.", "r²SCAN+SOC single point with band energies (36 atoms, 24 k-points, with a search for the band edges over many further k-points): 19 s on 16 vCPUs (AMD EPYC).", "Together these used 22 vCPU-minutes.", "Of these, the runs added for a study of the band edges with spin–orbit coupling (methods run: r²SCAN, r²SCAN+SOC) used 16 vCPU-minutes.", "A calculation may also rest on runs that weren't added for it."]}}